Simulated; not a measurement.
{"material": "Ni₂Ge on BAs(001)", "family": "semiconductors under one contact", "design": {"semiconductor": "BAs", "face": "(001)", "contact": "Ni2Ge"}, "name": "Ni₂Ge on BAs(001)", "semiconductor": "BAs", "semiconductor_face": "(001)", "contact": "Ni2Ge", "contact_structure": "Co₂Si type", "contact_space_group": "Pnma", "spin": "none, so any magnetic order is left out", "terminating_element": null, "segregated_element": null, "method": "Periodic cells of alternating semiconductor and contact, each with two interfaces and its own orientation of the contact, which takes the strain. The learned potential PET-MAD chose each cell's endings and arrangement. Our DFT code then relaxed all but the semiconductor's middle in r²SCAN (PAW, 480 eV). A barrier joins r²SCAN's Fermi level to the bulk's HSE06 band edges through the electrostatic potential in that middle, with spin–orbit coupling in the valence edge. It and the interface energy are means of the cell's two interfaces. The interface energy is against the bulk semiconductor and the strained contact, whose strain energy is the learned potential's, at the chemical potentials given, which are in the middle of any range that is left free, and against the pure element for any added atoms. That with no reservoir has each cell at the potentials that favour it least, of those that the two crystals allow. A relaxation has settled once its forces are under 0.12 eV/Å and the next step promises under 0.03 eV, or once they are under 0.35 eV/Å and two steps have gained under 0.03 eV.", "check_against_measurements": {"summary": "The calculated electron barriers were compared with 84 published values, for cleanly laid metals and a few silicides on 16 semiconductors, and their difference between two semiconductors under one contact was 0.42 eV off (root mean square), or 0.38 eV without two partly finished cases. Diamond, SiC, GaN and ZnO were then set aside, as their barriers had been 0.6 to 1.2 eV off in separate checks of changing the contact, and on the other eleven it was 0.30 eV off, against 0.58 eV for predicting none, with barriers that were 0.16 eV too low on average, and nearly 0.4 eV on ZnS, ZnTe and CdTe. The difference between two contacts on one III–V crystal was worse than predicting none, and so was that between two nitrides or other such compounds on Si or Ge. On Ge, counting a later comparison, six of the seven contacts that were calculated under 0.35 eV measure 0.49 to 0.60. The ordered alloys, InAs, GaSb, AlSb, AlP, BP, BAs, BeTe, CdSe, the polar faces of CdS, compound contacts on any of these but Si and Ge, hole barriers, interface energies and the effect of changing the face are unchecked.", "properties": {"electron barrier": {"bar": "missed, with an error in a change of 0.42 eV, against a bar of 0.40 and 1.50 for predicting no change, once two partly finished cases are counted", "least_change_taken_as_resolved": "0.45 eV"}}, "failed": {"a barrier's change between two contacts on one III–V crystal": "an error in a change of 0.22 eV, against a bar of 0.40 and 0.17 for predicting no change", "a barrier's change between two nitrides or other such compounds on Si or Ge": "an error in a change of 0.36 eV, against a bar of 0.40 and 0.26 for predicting no change"}}, "notes": ["arsenic's chemical potential is against its layers as r²SCAN relaxed them, which lie much further apart than in grey arsenic", "every interface is clean and at 0 K; the search lets the outer 3 to 4 Å of each crystal mix, which for a reactive metal can take up most or all of the contact, as that may be only 11 Å thick", "the search is short and can miss the lowest arrangement, and the barriers have no image lowering or band bending", "the k-mesh is shifted to leave out the zone's centre, so states at a band's very edge aren't sampled; a negative barrier means that the Fermi level lies in the band, and its size is rough", "VASP supplied the band edges' small steps from the k-mesh to the true extrema, and the spin–orbit shift"], "caution": "Some of these results are doubtful; see the notes after them.", "electron_barrier_eV": 1.41, "hole_barrier_eV": 0.35, "hse06_band_gap_eV": 1.76, "interface_energy_J_per_m2": 0.91, "interface_energy_with_no_reservoir_J_per_m2": 1.05, "values_are": "means over the cells", "cells_without_a_result": 0, "barrier_standard_error_eV": 0.08, "barrier_standard_error_is": "from the 0.14 eV by which such a contact's cells usually scatter", "chemical_potentials_against_the_elements_eV": {"B": -0.1, "As": -0.1, "Ni": -0.19, "Ge": -0.39}, "cells": [{"contact_face": "(100)", "contact_strains_percent": [5.3, -0.1], "area_angstrom2": 57.3, "formula": "As45B40Ge24Ni52", "electron_barrier_eV": 1.51, "hole_barrier_eV": 0.25, "interface_energy_J_per_m2": 0.87, "rough_electron_barriers_at_the_semiconductors_upper_and_lower_faces_from_the_field_in_its_middle_eV": [1.39, 1.64], "k_mesh": [4, 4, 1], "largest_force_eV_per_angstrom": 0.052, "relaxation_settled": true, "thickest_mixed_layer_angstrom": 0.0, "contact_atoms": 76, "contact_atoms_over_3.6_angstrom_from_the_semiconductors": 53, "structure_from_the_learned_potential": {"lattice_angstrom": [[3.384, 6.769, 0.0], [-6.769, 3.384, 0.0], [1.525, 2.3, 37.223]], "species": ["Ni", "Ni", "Ni", "Ni", "Ni", "Ni", "Ge", "Ge", "Ni", "Ge", "Ge", "Ni", "Ni", "Ni", "Ni", "Ni", "As", "As", "As", "As", "As", "B", "B", "B", "B", "B", "As", "As", "As", "As", "As", "B", "B", "B", "B", "B", "As", "As", "As", "As", "As", "B", "B", "B", "B", "B", "As", "As", "As", "As", "As", "B", "B", "B", "B", "B", "As", "As", "As", "As", "As", "B", "B", "B", "B", "B", "As", "As", "As", "As", "As", "B", "B", "B", "B", "B", "As", "As", "As", "As", "As", "B", "B", "B", "B", "B", "As", "As", "As", "As", "As", "B", "B", "B", "B", "B", "As", "As", "As", "As", "As", "Ni", "Ni", "Ni", "Ni", "Ni", "Ge", "Ge", "Ge", "Ni", "Ge", "Ni", "Ni", "Ni", "Ni", "Ni", "Ni", "Ni", "Ni", "Ge", "Ge", "Ge", "Ge", "Ni", "Ni", "Ni", "Ni", "Ni", "Ni", "Ni", "Ni", "Ge", "Ge", "Ge", "Ge", "Ni", "Ni", "Ni", "Ni", "Ni", "Ni", "Ni", "Ni", "Ge", "Ge", "Ge", "Ge", "Ni", "Ni", "Ni", "Ni", "Ni", "Ni", "Ni", "Ni", "Ge", "Ge", "Ge", "Ge", "Ni", "Ni"], "cartesian_positions_angstrom": [[-3.433, 2.327, -13.421], [-0.096, 0.568, -13.316], [-3.638, 6.072, -12.911], [-0.391, 4.403, -12.857], [0.955, 6.694, -12.337], [-2.61, 8.342, -12.308], [-4.838, 3.605, -11.834], [-1.459, 2.168, -11.83], [0.92, 2.282, -11.734], [1.803, 4.634, -11.616], [-1.318, 6.33, -11.596], [-2.684, 4.279, -11.192], [-0.254, 8.472, -11.108], [3.197, 6.786, -10.735], [-3.378, 6.729, -10.536], [-0.231, 3.918, -10.456], [0.008, 1.796, -9.146], [-3.395, 8.497, -9.022], [-3.316, 5.089, -9.013], [-0.017, 7.995, -8.925], [-0.004, 5.393, -8.776], [-5.074, 5.063, -7.882], [-1.67, 1.659, -7.839], [-1.708, 8.414, -7.778], [1.731, 5.122, -7.725], [-1.719, 5.117, -7.697], [-5.064, 3.382, -6.637], [-5.074, 6.757, -6.622], [-1.701, 3.364, -6.621], [1.75, 6.795, -6.545], [-1.746, 6.781, -6.512], [0.006, 6.784, -5.378], [-3.385, 3.383, -5.409], [-3.422, 6.769, -5.35], [-6.731, 3.392, -5.371], [-0.003, 3.368, -5.416], [-3.386, 1.702, -4.188], [-3.391, 5.069, -4.186], [-3.388, 8.468, -4.179], [0.012, 1.697, -4.187], [0.003, 5.072, -4.203], [1.692, 5.077, -2.992], [-1.692, 1.692, -2.992], [-1.692, 5.077, -2.992], [-1.692, 8.461, -2.992], [-5.077, 5.077, -2.992], [1.692, 6.769, -1.795], [-1.692, 3.384, -1.795], [-1.692, 6.769, -1.795], [-5.077, 3.384, -1.795], [1.692, 3.384, -1.795], [-3.384, 6.769, -0.598], [-6.769, 3.384, -0.598], [0.0, 3.384, -0.598], [0.0, 6.769, -0.598], [-3.384, 3.384, -0.598], [-3.384, 8.461, 0.598], [0.0, 1.692, 0.598], [0.0, 5.077, 0.598], [-3.384, 1.692, 0.598], [-3.384, 5.077, 0.598], [-1.692, 5.077, 1.795], [-1.692, 8.461, 1.795], [-5.077, 5.077, 1.795], [1.692, 5.077, 1.795], [-1.692, 1.692, 1.795], [-1.692, 6.769, 2.992], [-5.077, 3.384, 2.992], [-5.077, 6.769, 2.992], [1.692, 6.769, 2.992], [-1.692, 3.384, 2.992], [-0.002, 3.38, 4.189], [0.0, 6.765, 4.184], [-3.384, 3.383, 4.186], [-3.386, 6.772, 4.185], [-3.386, 10.153, 4.193], [-0.002, 5.073, 5.381], [-3.379, 1.687, 5.378], [-3.384, 5.082, 5.378], [-3.39, 8.459, 5.388], [-0.002, 1.692, 5.398], [-1.682, 8.455, 6.564], [-1.696, 5.071, 6.571], [-5.066, 5.09, 6.583], [1.679, 5.075, 6.587], [-1.702, 1.68, 6.598], [-5.053, 3.382, 7.75], [-1.678, 6.761, 7.763], [-1.714, 3.387, 7.781], [1.683, 3.399, 7.797], [1.682, 6.749, 7.806], [-3.343, 10.136, 8.936], [-3.36, 6.805, 8.961], [-0.04, 3.366, 8.984], [-3.398, 3.382, 8.997], [-0.02, 6.745, 9.023], [-0.05, 1.632, 10.137], [-3.447, 5.136, 10.147], [-3.155, 8.493, 10.13], [-0.134, 5.028, 10.204], [-0.004, 8.448, 10.239], [-5.216, 5.734, 11.611], [-1.83, 4.883, 11.718], [-1.66, 1.037, 11.73], [-1.609, 8.659, 11.888], [0.533, 4.864, 12.462], [-4.013, 8.798, 12.523], [-4.072, 4.172, 12.793], [-0.722, 2.862, 12.774], [-3.198, 6.614, 12.905], [-0.817, 6.751, 13.085], [-6.428, 4.036, 13.278], [-3.026, 2.214, 13.414], [1.385, 2.874, 14.019], [-1.948, 4.584, 14.093], [1.28, 6.67, 14.261], [-2.166, 8.436, 14.38], [-4.39, 3.954, 15.148], [-0.994, 2.264, 15.096], [-3.299, 6.198, 15.248], [0.183, 4.525, 15.183], [-3.282, 1.911, 15.687], [-6.691, 3.573, 15.563], [-0.981, 6.507, 15.752], [2.408, 4.816, 15.871], [-2.15, 4.197, 16.476], [1.222, 2.485, 16.455], [-1.945, 8.858, 16.918], [1.469, 7.15, 16.889], [-3.088, 6.537, 17.586], [0.292, 4.836, 17.556], [-4.201, 4.324, 17.695], [-0.811, 2.629, 17.684], [-0.803, 6.864, 18.112], [2.573, 5.178, 18.174], [-3.092, 2.289, 18.283], [0.284, 0.602, 18.293], [-1.93, 4.616, 18.91], [1.445, 2.921, 18.912], [-2.157, 8.378, 19.405], [1.21, 6.7, 19.404], [-4.391, 3.931, 20.031], [-1.0, 2.245, 20.029], [-3.285, 6.143, 20.163], [0.102, 4.455, 20.167], [-3.285, 1.902, 20.628], [-6.674, 3.602, 20.632], [-1.0, 6.482, 20.761], [2.384, 4.789, 20.773], [-2.17, 4.158, 21.358], [1.234, 2.466, 21.379], [-1.939, 8.84, 21.875], [1.439, 7.128, 21.895], [-3.125, 6.514, 22.492], [0.31, 4.802, 22.501], [-4.186, 4.324, 22.655], [-0.809, 2.631, 22.611], [-0.854, 6.795, 23.112], [2.566, 5.141, 23.138], [-3.104, 2.257, 23.24], [0.273, 0.571, 23.22]]}, "structure_relaxed_in_r2scan": {"lattice_angstrom": [[3.384, 6.769, 0.0], [-6.769, 3.384, 0.0], [1.533, 2.312, 37.197]], "species": ["Ni", "Ni", "Ni", "Ni", "Ni", "Ni", "Ge", "Ge", "Ni", "Ge", "Ge", "Ni", "Ni", "Ni", "Ni", "Ni", "As", "As", "As", "As", "As", "B", "B", "B", "B", "B", "As", "As", "As", "As", "As", "B", "B", "B", "B", "B", "As", "As", "As", "As", "As", "B", "B", "B", "B", "B", "As", "As", "As", "As", "As", "B", "B", "B", "B", "B", "As", "As", "As", "As", "As", "B", "B", "B", "B", "B", "As", "As", "As", "As", "As", "B", "B", "B", "B", "B", "As", "As", "As", "As", "As", "B", "B", "B", "B", "B", "As", "As", "As", "As", "As", "B", "B", "B", "B", "B", "As", "As", "As", "As", "As", "Ni", "Ni", "Ni", "Ni", "Ni", "Ge", "Ge", "Ge", "Ni", "Ge", "Ni", "Ni", "Ni", "Ni", "Ni", "Ni", "Ni", "Ni", "Ge", "Ge", "Ge", "Ge", "Ni", "Ni", "Ni", "Ni", "Ni", "Ni", "Ni", "Ni", "Ge", "Ge", "Ge", "Ge", "Ni", "Ni", "Ni", "Ni", "Ni", "Ni", "Ni", "Ni", "Ge", "Ge", "Ge", "Ge", "Ni", "Ni", "Ni", "Ni", "Ni", "Ni", "Ni", "Ni", "Ge", "Ge", "Ge", "Ge", "Ni", "Ni"], "cartesian_positions_angstrom": [[-3.437, 2.337, -13.419], [-0.079, 0.612, -13.307], [-3.658, 6.098, -12.902], [-0.386, 4.379, -12.871], [0.971, 6.69, -12.332], [-2.6, 8.324, -12.3], [-4.868, 3.582, -11.798], [-1.463, 2.176, -11.826], [0.937, 2.286, -11.682], [1.785, 4.643, -11.59], [-1.292, 6.308, -11.58], [-2.716, 4.301, -11.235], [-0.265, 8.454, -11.112], [3.188, 6.763, -10.711], [-3.38, 6.734, -10.532], [-0.288, 3.915, -10.454], [0.007, 1.788, -9.13], [-3.399, 8.489, -8.996], [-3.306, 5.096, -9.002], [-0.025, 8.011, -8.915], [0.0, 5.403, -8.774], [-5.069, 5.058, -7.888], [-1.672, 1.663, -7.84], [-1.711, 8.412, -7.778], [1.729, 5.119, -7.729], [-1.708, 5.117, -7.695], [-5.066, 3.378, -6.63], [-5.073, 6.758, -6.617], [-1.698, 3.367, -6.613], [1.754, 6.794, -6.543], [-1.749, 6.782, -6.502], [0.008, 6.784, -5.379], [-3.384, 3.382, -5.406], [-3.422, 6.768, -5.348], [-6.729, 3.39, -5.37], [-0.001, 3.367, -5.412], [-3.386, 1.7, -4.189], [-3.391, 5.067, -4.186], [-3.389, 8.466, -4.177], [0.011, 1.696, -4.187], [0.004, 5.072, -4.204], [1.692, 5.077, -2.992], [-1.692, 1.692, -2.992], [-1.692, 5.077, -2.992], [-1.692, 8.461, -2.992], [-5.077, 5.077, -2.992], [1.692, 6.769, -1.795], [-1.692, 3.384, -1.795], [-1.692, 6.769, -1.795], [-5.077, 3.384, -1.795], [1.692, 3.384, -1.795], [-3.384, 6.769, -0.598], [-6.769, 3.384, -0.598], [0.0, 3.384, -0.598], [0.0, 6.769, -0.598], [-3.384, 3.384, -0.598], [-3.384, 8.461, 0.598], [0.0, 1.692, 0.598], [0.0, 5.077, 0.598], [-3.384, 1.692, 0.598], [-3.384, 5.077, 0.598], [-1.692, 5.077, 1.795], [-1.692, 8.461, 1.795], [-5.077, 5.077, 1.795], [1.692, 5.077, 1.795], [-1.692, 1.692, 1.795], [-1.692, 6.769, 2.992], [-5.077, 3.384, 2.992], [-5.077, 6.769, 2.992], [1.692, 6.769, 2.992], [-1.692, 3.384, 2.992], [-0.001, 3.381, 4.19], [0.001, 6.765, 4.184], [-3.383, 3.385, 4.185], [-3.386, 6.772, 4.184], [-3.386, 10.154, 4.193], [-0.003, 5.074, 5.381], [-3.38, 1.687, 5.375], [-3.386, 5.082, 5.374], [-3.389, 8.459, 5.387], [-0.002, 1.692, 5.397], [-1.682, 8.457, 6.561], [-1.699, 5.076, 6.568], [-5.064, 5.087, 6.581], [1.679, 5.076, 6.587], [-1.703, 1.683, 6.596], [-5.055, 3.378, 7.748], [-1.68, 6.767, 7.756], [-1.718, 3.391, 7.773], [1.682, 3.394, 7.793], [1.681, 6.753, 7.803], [-3.343, 10.139, 8.944], [-3.358, 6.809, 8.965], [-0.039, 3.365, 8.984], [-3.399, 3.387, 9.0], [-0.023, 6.749, 9.025], [-0.05, 1.637, 10.128], [-3.442, 5.136, 10.131], [-3.19, 8.498, 10.148], [-0.121, 5.025, 10.202], [-0.009, 8.451, 10.222], [-5.21, 5.721, 11.595], [-1.829, 4.852, 11.705], [-1.682, 1.039, 11.72], [-1.598, 8.672, 11.901], [0.523, 4.866, 12.475], [-4.004, 8.759, 12.571], [-4.069, 4.158, 12.795], [-0.72, 2.846, 12.796], [-3.174, 6.573, 12.898], [-0.803, 6.76, 13.089], [-6.427, 4.039, 13.249], [-3.014, 2.216, 13.439], [1.398, 2.869, 14.016], [-1.929, 4.581, 14.087], [1.29, 6.64, 14.267], [-2.184, 8.414, 14.38], [-4.384, 3.964, 15.144], [-0.993, 2.277, 15.128], [-3.278, 6.211, 15.23], [0.2, 4.527, 15.175], [-3.285, 1.92, 15.697], [-6.686, 3.577, 15.533], [-0.965, 6.495, 15.747], [2.419, 4.815, 15.879], [-2.16, 4.204, 16.472], [1.228, 2.481, 16.447], [-1.933, 8.89, 16.913], [1.492, 7.177, 16.878], [-3.095, 6.536, 17.58], [0.296, 4.847, 17.549], [-4.209, 4.321, 17.69], [-0.805, 2.637, 17.673], [-0.806, 6.878, 18.088], [2.577, 5.185, 18.162], [-3.081, 2.305, 18.284], [0.283, 0.612, 18.302], [-1.918, 4.644, 18.906], [1.443, 2.947, 18.91], [-2.17, 8.346, 19.394], [1.184, 6.672, 19.388], [-4.401, 3.921, 20.013], [-1.012, 2.231, 20.013], [-3.295, 6.135, 20.16], [0.09, 4.448, 20.175], [-3.293, 1.899, 20.624], [-6.676, 3.606, 20.633], [-1.01, 6.476, 20.773], [2.378, 4.792, 20.761], [-2.196, 4.121, 21.346], [1.22, 2.433, 21.371], [-1.939, 8.847, 21.857], [1.441, 7.144, 21.879], [-3.11, 6.525, 22.456], [0.299, 4.823, 22.477], [-4.188, 4.339, 22.667], [-0.796, 2.64, 22.613], [-0.864, 6.814, 23.132], [2.552, 5.115, 23.143], [-3.096, 2.265, 23.214], [0.276, 0.561, 23.2]]}}, {"contact_face": "(101)", "contact_strains_percent": [6.2, -3.0], "area_angstrom2": 68.7, "formula": "As55B48Ge27Ni55", "electron_barrier_eV": 1.39, "hole_barrier_eV": 0.37, "interface_energy_J_per_m2": 1.01, "k_mesh": [4, 4, 1], "largest_force_eV_per_angstrom": 0.048, "relaxation_settled": true, "thickest_mixed_layer_angstrom": 0.9, "contact_atoms": 82, "contact_atoms_over_3.6_angstrom_from_the_semiconductors": 56, "structure_from_the_learned_potential": {"lattice_angstrom": [[3.384, 6.769, 0.0], [-6.769, 6.769, 0.0], [-1.606, 2.392, 35.934]], "species": ["Ni", "Ni", "Ge", "Ge", "Ni", "Ni", "Ni", "Ni", "Ni", "Ni", "Ge", "Ge", "Ge", "Ni", "Ge", "As", "Ni", "Ni", "Ge", "Ni", "Ni", "Ni", "Ni", "As", "As", "As", "As", "As", "As", "B", "B", "B", "B", "B", "B", "As", "As", "As", "As", "As", "As", "B", "B", "B", "B", "B", "B", "As", "As", "As", "As", "As", "As", "B", "B", "B", "B", "B", "B", "As", "As", "As", "As", "As", "As", "B", "B", "B", "B", "B", "B", "As", "As", "As", "As", "As", "As", "B", "B", "B", "B", "B", "B", "As", "As", "As", "As", "As", "As", "B", "B", "B", "B", "B", "B", "As", "As", "As", "As", "As", "As", "B", "B", "B", "B", "B", "B", "As", "As", "As", "As", "As", "As", "B", "B", "B", "B", "B", "B", "As", "As", "As", "As", "As", "As", "Ni", "Ge", "Ni", "Ge", "Ni", "Ni", "Ni", "Ni", "Ge", "Ge", "Ni", "Ni", "Ni", "Ge", "Ni", "Ge", "Ni", "Ni", "Ni", "Ni", "Ni", "Ni", "Ge", "Ge", "Ge", "Ge", "Ni", "Ni", "Ni", "Ni", "Ni", "Ni", "Ge", "Ge", "Ni", "Ni", "Ni", "Ni", "Ge", "Ge", "Ni", "Ni", "Ni", "Ni", "Ni", "Ni", "Ge", "Ge", "Ge", "Ge", "Ni", "Ni", "Ni", "Ni", "Ni", "Ni", "Ge", "Ge", "Ni", "Ni"], "cartesian_positions_angstrom": [[-4.669, 5.818, -13.844], [-2.892, 9.27, -13.785], [-1.964, 2.764, -13.837], [-0.217, 6.076, -13.637], [1.963, 7.301, -13.529], [-3.786, 11.604, -13.414], [-5.34, 8.235, -13.35], [0.09, 3.757, -13.227], [-0.556, 8.386, -12.848], [-2.478, 4.886, -12.765], [-3.185, 7.24, -12.646], [-1.385, 10.668, -12.424], [-6.297, 6.592, -12.023], [1.187, 5.562, -11.811], [-4.771, 9.923, -11.758], [1.248, 7.95, -11.412], [0.014, 1.986, -11.217], [-2.563, 8.933, -11.165], [-0.942, 4.211, -11.064], [-3.171, 11.378, -11.02], [-3.267, 3.34, -10.639], [-2.959, 6.47, -10.5], [-0.542, 7.026, -10.483], [-3.28, 8.269, -9.075], [-0.1, 5.326, -8.998], [0.036, 1.29, -9.0], [-3.372, 12.246, -8.949], [-3.409, 4.949, -8.922], [-0.026, 8.609, -8.879], [-5.022, 8.396, -7.872], [1.671, 5.143, -7.844], [-1.654, 1.658, -7.787], [-1.718, 11.874, -7.742], [-1.716, 5.068, -7.736], [-1.721, 8.469, -7.728], [-5.072, 10.149, -6.699], [-1.651, 3.364, -6.589], [-1.74, 10.168, -6.57], [-5.028, 6.78, -6.554], [1.661, 6.772, -6.556], [-1.7, 6.769, -6.543], [-6.764, 6.772, -5.39], [0.031, 3.374, -5.411], [-0.008, 6.768, -5.356], [-3.384, 3.379, -5.405], [-3.374, 6.778, -5.343], [-3.42, 10.16, -5.399], [0.008, 1.693, -4.194], [0.007, 5.066, -4.19], [-0.004, 8.466, -4.184], [-3.379, 5.07, -4.185], [-3.391, 8.475, -4.181], [-3.391, 11.848, -4.194], [-5.077, 5.077, -2.992], [-5.077, 8.461, -2.992], [1.692, 5.077, -2.992], [-1.692, 1.692, -2.992], [-1.692, 5.077, -2.992], [-1.692, 8.461, -2.992], [-5.077, 6.769, -1.795], [-5.077, 10.154, -1.795], [1.692, 6.769, -1.795], [-1.692, 3.384, -1.795], [-1.692, 6.769, -1.795], [-1.692, 10.154, -1.795], [-3.384, 3.384, -0.598], [-3.384, 6.769, -0.598], [-3.384, 10.154, -0.598], [-6.769, 6.769, -0.598], [0.0, 3.384, -0.598], [0.0, 6.769, -0.598], [-3.384, 5.077, 0.598], [-3.384, 8.461, 0.598], [-3.384, 11.846, 0.598], [0.0, 1.692, 0.598], [0.0, 5.077, 0.598], [0.0, 8.461, 0.598], [-1.692, 1.692, 1.795], [-1.692, 5.077, 1.795], [-1.692, 8.461, 1.795], [-5.077, 5.077, 1.795], [-5.077, 8.461, 1.795], [1.692, 5.077, 1.795], [-1.692, 3.384, 2.992], [-1.692, 6.769, 2.992], [-1.692, 10.154, 2.992], [-5.077, 6.769, 2.992], [-5.077, 10.154, 2.992], [1.692, 6.769, 2.992], [-6.769, 6.778, 4.191], [0.003, 3.377, 4.195], [0.002, 6.756, 4.191], [-3.386, 3.375, 4.18], [-3.385, 6.771, 4.18], [-3.391, 10.165, 4.186], [0.002, 1.692, 5.41], [0.011, 5.061, 5.396], [0.008, 8.45, 5.38], [-3.386, 5.069, 5.362], [-3.401, 8.47, 5.37], [-3.388, 11.865, 5.387], [-1.707, 8.468, 6.53], [-1.705, 5.026, 6.558], [-5.068, 5.113, 6.558], [1.69, 8.426, 6.608], [1.704, 5.084, 6.611], [-5.069, 8.482, 6.614], [-1.741, 6.749, 7.67], [-1.685, 10.182, 7.702], [-1.685, 3.334, 7.808], [-5.082, 6.79, 7.816], [-5.023, 10.186, 7.832], [1.677, 6.747, 7.857], [-0.129, 6.74, 8.9], [-0.051, 10.117, 8.946], [-3.348, 6.785, 8.968], [-3.28, 10.201, 8.996], [0.052, 3.348, 9.011], [-3.382, 13.52, 9.081], [-0.463, 8.399, 10.059], [-0.348, 5.056, 10.093], [-2.977, 8.504, 10.141], [-3.419, 5.059, 10.125], [0.251, 1.682, 10.219], [-3.152, 11.841, 10.305], [-1.946, 4.684, 11.878], [-1.395, 2.3, 11.862], [-4.76, 5.398, 11.953], [0.819, 5.68, 12.085], [-0.146, 7.961, 12.3], [-2.942, 8.966, 12.439], [-5.658, 8.156, 12.411], [-3.888, 11.514, 12.463], [-2.483, 6.785, 12.749], [-0.864, 10.113, 12.83], [0.14, 3.681, 13.113], [2.135, 7.201, 13.231], [-0.642, 5.972, 13.955], [-6.037, 6.23, 13.902], [-2.267, 2.698, 14.025], [-4.59, 9.681, 13.967], [-3.223, 5.037, 14.252], [-4.117, 7.443, 14.359], [-2.51, 10.722, 14.455], [-1.384, 8.354, 14.5], [1.791, 5.124, 14.8], [0.16, 1.728, 14.849], [0.84, 7.419, 15.133], [-0.771, 4.021, 15.209], [-2.399, 6.715, 15.863], [-0.615, 10.164, 15.859], [-4.913, 5.68, 16.118], [-3.231, 9.017, 16.215], [-1.797, 2.4, 16.585], [-0.124, 5.8, 16.567], [2.641, 6.811, 16.603], [1.021, 3.411, 16.625], [-5.349, 7.901, 16.806], [-3.621, 11.307, 16.749], [-0.872, 8.168, 17.051], [-2.545, 4.782, 17.102], [-3.449, 7.094, 17.978], [-1.729, 10.506, 17.928], [1.027, 7.379, 18.272], [-0.628, 4.0, 18.29], [-0.198, 1.717, 18.493], [1.529, 5.105, 18.426], [-5.903, 6.086, 18.524], [-4.168, 9.472, 18.548], [-2.792, 2.89, 18.885], [-1.07, 6.265, 18.891], [-1.947, 8.531, 19.122], [-3.668, 5.139, 19.18], [-5.196, 7.856, 19.98], [-3.58, 11.254, 20.0], [2.349, 6.764, 20.229], [0.742, 3.417, 20.257], [-1.395, 10.312, 20.587], [-2.967, 6.957, 20.607], [-0.17, 7.938, 20.617], [-1.803, 4.546, 20.615], [-1.365, 2.261, 20.852], [0.261, 5.67, 20.996], [-3.753, 9.275, 21.244], [-5.583, 5.935, 21.247]]}, "structure_relaxed_in_r2scan": {"lattice_angstrom": [[3.384, 6.769, 0.0], [-6.769, 6.769, 0.0], [-1.616, 2.449, 35.941]], "species": ["Ni", "Ni", "Ge", "Ge", "Ni", "Ni", "Ni", "Ni", "Ni", "Ni", "Ge", "Ge", "Ge", "Ni", "Ge", "As", "Ni", "Ni", "Ge", "Ni", "Ni", "Ni", "Ni", "As", "As", "As", "As", "As", "As", "B", "B", "B", "B", "B", "B", "As", "As", "As", "As", "As", "As", "B", "B", "B", "B", "B", "B", "As", "As", "As", "As", "As", "As", "B", "B", "B", "B", "B", "B", "As", "As", "As", "As", "As", "As", "B", "B", "B", "B", "B", "B", "As", "As", "As", "As", "As", "As", "B", "B", "B", "B", "B", "B", "As", "As", "As", "As", "As", "As", "B", "B", "B", "B", "B", "B", "As", "As", "As", "As", "As", "As", "B", "B", "B", "B", "B", "B", "As", "As", "As", "As", "As", "As", "B", "B", "B", "B", "B", "B", "As", "As", "As", "As", "As", "As", "Ni", "Ge", "Ni", "Ge", "Ni", "Ni", "Ni", "Ni", "Ge", "Ge", "Ni", "Ni", "Ni", "Ge", "Ni", "Ge", "Ni", "Ni", "Ni", "Ni", "Ni", "Ni", "Ge", "Ge", "Ge", "Ge", "Ni", "Ni", "Ni", "Ni", "Ni", "Ni", "Ge", "Ge", "Ni", "Ni", "Ni", "Ni", "Ge", "Ge", "Ni", "Ni", "Ni", "Ni", "Ni", "Ni", "Ge", "Ge", "Ge", "Ge", "Ni", "Ni", "Ni", "Ni", "Ni", "Ni", "Ge", "Ge", "Ni", "Ni"], "cartesian_positions_angstrom": [[-4.649, 5.804, -13.817], [-2.889, 9.252, -13.784], [-1.972, 2.739, -13.849], [-0.218, 6.036, -13.684], [1.962, 7.28, -13.544], [-3.714, 11.583, -13.394], [-5.315, 8.202, -13.326], [0.084, 3.72, -13.226], [-0.541, 8.327, -12.873], [-2.417, 4.882, -12.785], [-3.134, 7.225, -12.663], [-1.393, 10.643, -12.429], [-6.308, 6.569, -11.99], [1.156, 5.57, -11.871], [-4.775, 9.949, -11.76], [1.238, 7.938, -11.412], [0.022, 1.989, -11.224], [-2.581, 8.924, -11.175], [-0.939, 4.207, -11.048], [-3.139, 11.349, -10.974], [-3.257, 3.446, -10.617], [-2.983, 6.432, -10.521], [-0.558, 7.001, -10.502], [-3.29, 8.249, -9.078], [-0.11, 5.304, -8.975], [0.033, 1.31, -8.979], [-3.372, 12.245, -8.923], [-3.416, 4.989, -8.868], [-0.025, 8.608, -8.904], [-5.023, 8.401, -7.866], [1.667, 5.14, -7.842], [-1.665, 1.672, -7.797], [-1.725, 11.878, -7.721], [-1.721, 5.08, -7.714], [-1.717, 8.466, -7.749], [-5.073, 10.15, -6.686], [-1.659, 3.366, -6.58], [-1.74, 10.165, -6.568], [-5.03, 6.787, -6.54], [1.656, 6.782, -6.559], [-1.701, 6.78, -6.535], [-6.768, 6.777, -5.389], [0.028, 3.374, -5.409], [-0.009, 6.772, -5.355], [-3.388, 3.38, -5.401], [-3.376, 6.783, -5.337], [-3.419, 10.162, -5.396], [0.006, 1.695, -4.192], [0.007, 5.065, -4.191], [-0.004, 8.468, -4.182], [-3.381, 5.07, -4.184], [-3.392, 8.479, -4.177], [-3.392, 11.85, -4.194], [-5.077, 5.077, -2.992], [-5.077, 8.461, -2.992], [1.692, 5.077, -2.992], [-1.692, 1.692, -2.992], [-1.692, 5.077, -2.992], [-1.692, 8.461, -2.992], [-5.077, 6.769, -1.795], [-5.077, 10.154, -1.795], [1.692, 6.769, -1.795], [-1.692, 3.384, -1.795], [-1.692, 6.769, -1.795], [-1.692, 10.154, -1.795], [-3.384, 3.384, -0.598], [-3.384, 6.769, -0.598], [-3.384, 10.154, -0.598], [-6.769, 6.769, -0.598], [0.0, 3.384, -0.598], [0.0, 6.769, -0.598], [-3.384, 5.077, 0.598], [-3.384, 8.461, 0.598], [-3.384, 11.846, 0.598], [0.0, 1.692, 0.598], [0.0, 5.077, 0.598], [0.0, 8.461, 0.598], [-1.692, 1.692, 1.795], [-1.692, 5.077, 1.795], [-1.692, 8.461, 1.795], [-5.077, 5.077, 1.795], [-5.077, 8.461, 1.795], [1.692, 5.077, 1.795], [-1.692, 3.384, 2.992], [-1.692, 6.769, 2.992], [-1.692, 10.154, 2.992], [-5.077, 6.769, 2.992], [-5.077, 10.154, 2.992], [1.692, 6.769, 2.992], [-6.768, 6.777, 4.19], [0.002, 3.377, 4.194], [0.001, 6.758, 4.188], [-3.386, 3.375, 4.179], [-3.385, 6.771, 4.18], [-3.39, 10.165, 4.184], [0.002, 1.691, 5.407], [0.006, 5.063, 5.39], [0.005, 8.45, 5.377], [-3.386, 5.069, 5.361], [-3.4, 8.471, 5.369], [-3.387, 11.862, 5.384], [-1.707, 8.469, 6.527], [-1.707, 5.028, 6.555], [-5.068, 5.112, 6.559], [1.688, 8.429, 6.602], [1.701, 5.083, 6.599], [-5.069, 8.481, 6.613], [-1.739, 6.749, 7.667], [-1.685, 10.181, 7.703], [-1.689, 3.333, 7.798], [-5.082, 6.787, 7.814], [-5.029, 10.187, 7.819], [1.676, 6.744, 7.834], [-0.121, 6.742, 8.891], [-0.042, 10.116, 8.948], [-3.347, 6.79, 8.972], [-3.292, 10.199, 8.99], [0.04, 3.36, 9.002], [-3.394, 13.512, 9.068], [-0.454, 8.398, 10.06], [-0.293, 5.074, 10.084], [-2.977, 8.505, 10.133], [-3.404, 5.059, 10.108], [0.244, 1.681, 10.2], [-3.182, 11.833, 10.288], [-1.934, 4.696, 11.876], [-1.393, 2.293, 11.859], [-4.78, 5.358, 11.906], [0.815, 5.637, 12.121], [-0.135, 7.928, 12.315], [-2.949, 8.975, 12.442], [-5.673, 8.153, 12.397], [-3.88, 11.502, 12.466], [-2.468, 6.798, 12.771], [-0.87, 10.088, 12.811], [0.126, 3.647, 13.126], [2.159, 7.187, 13.202], [-0.655, 5.945, 13.979], [-6.008, 6.223, 13.878], [-2.269, 2.712, 14.021], [-4.603, 9.669, 13.96], [-3.252, 5.027, 14.255], [-4.099, 7.441, 14.372], [-2.501, 10.714, 14.45], [-1.337, 8.338, 14.511], [1.834, 5.111, 14.824], [0.185, 1.684, 14.88], [0.887, 7.402, 15.098], [-0.74, 3.993, 15.213], [-2.393, 6.712, 15.853], [-0.629, 10.159, 15.859], [-4.951, 5.706, 16.125], [-3.257, 9.043, 16.199], [-1.834, 2.404, 16.551], [-0.134, 5.815, 16.53], [2.663, 6.806, 16.624], [1.052, 3.405, 16.629], [-5.337, 7.909, 16.848], [-3.612, 11.313, 16.775], [-0.892, 8.163, 17.059], [-2.562, 4.778, 17.082], [-3.412, 7.101, 17.965], [-1.704, 10.513, 17.922], [1.018, 7.381, 18.246], [-0.63, 4.007, 18.254], [-0.226, 1.735, 18.505], [1.515, 5.113, 18.432], [-5.859, 6.078, 18.579], [-4.129, 9.463, 18.597], [-2.73, 2.886, 18.896], [-1.02, 6.245, 18.913], [-1.92, 8.535, 19.126], [-3.631, 5.142, 19.16], [-5.238, 7.888, 19.998], [-3.608, 11.289, 20.015], [2.303, 6.79, 20.218], [0.698, 3.459, 20.251], [-1.423, 10.364, 20.561], [-3.011, 6.98, 20.586], [-0.152, 7.958, 20.622], [-1.81, 4.561, 20.64], [-1.355, 2.282, 20.885], [0.252, 5.703, 21.044], [-3.764, 9.296, 21.232], [-5.598, 5.969, 21.267]]}}, {"contact_face": "(010)", "contact_strains_percent": [-0.4, -5.8], "area_angstrom2": 68.7, "formula": "As60B54Ge28Ni54", "electron_barrier_eV": 1.33, "hole_barrier_eV": 0.43, "interface_energy_J_per_m2": 0.86, "k_mesh": [4, 4, 1], "largest_force_eV_per_angstrom": 0.072, "relaxation_settled": true, "thickest_mixed_layer_angstrom": 0.0, "contact_atoms": 82, "contact_atoms_over_3.6_angstrom_from_the_semiconductors": 60, "structure_from_the_learned_potential": {"lattice_angstrom": [[6.769, 0.0, 0.0], [0.0, 10.154, 0.0], [-0.838, 0.331, 37.915]], "species": ["Ni", "Ni", "Ni", "Ni", "Ni", "Ni", "Ni", "Ge", "Ge", "Ni", "Ge", "Ge", "Ge", "Ge", "Ge", "Ni", "Ni", "Ni", "Ge", "Ni", "Ni", "Ni", "Ni", "As", "As", "As", "As", "As", "As", "B", "B", "B", "B", "B", "B", "As", "As", "As", "As", "As", "As", "B", "B", "B", "B", "B", "B", "As", "As", "As", "As", "As", "As", "B", "B", "B", "B", "B", "B", "As", "As", "As", "As", "As", "As", "B", "B", "B", "B", "B", "B", "As", "As", "As", "As", "As", "As", "B", "B", "B", "B", "B", "B", "As", "As", "As", "As", "As", "As", "B", "B", "B", "B", "B", "B", "As", "As", "As", "As", "As", "As", "B", "B", "B", "B", "B", "B", "As", "As", "As", "As", "As", "As", "B", "B", "B", "B", "B", "B", "As", "As", "As", "As", "As", "As", "B", "B", "B", "B", "B", "B", "As", "As", "As", "As", "As", "As", "Ni", "Ni", "Ni", "Ge", "Ni", "Ge", "Ni", "Ge", "Ni", "Ge", "Ni", "Ge", "Ge", "Ni", "Ge", "Ni", "Ge", "Ni", "Ni", "Ni", "Ni", "Ni", "Ni", "Ni", "Ni", "Ge", "Ge", "Ni", "Ni", "Ni", "Ni", "Ni", "Ni", "Ge", "Ge", "Ni", "Ni", "Ge", "Ge", "Ni", "Ni", "Ge", "Ge", "Ni", "Ni", "Ni", "Ni", "Ni", "Ni", "Ge", "Ge", "Ni", "Ni", "Ni", "Ni", "Ni", "Ni", "Ge", "Ge"], "cartesian_positions_angstrom": [[0.659, 5.477, -15.752], [2.341, 3.435, -15.92], [2.091, 8.741, -15.618], [4.802, 4.885, -15.635], [4.749, 7.497, -15.515], [0.16, 0.878, -15.532], [4.598, 2.288, -15.357], [-0.007, 3.286, -15.648], [2.716, 6.279, -15.564], [4.502, 9.973, -15.403], [2.49, 1.062, -15.405], [6.637, 8.808, -14.751], [3.354, 3.817, -13.897], [6.179, 5.962, -13.866], [3.372, 8.566, -13.653], [1.546, 10.018, -13.559], [1.37, 7.302, -13.594], [1.263, 2.406, -13.705], [5.78, 1.292, -13.462], [3.878, 6.107, -13.491], [5.6, 3.646, -13.48], [1.434, 4.809, -12.997], [5.422, 8.02, -12.882], [5.214, 9.971, -11.508], [1.745, 0.452, -11.4], [1.619, 6.537, -11.418], [1.639, 3.179, -11.326], [4.973, 6.384, -11.21], [5.124, 3.824, -11.253], [3.471, 0.074, -10.298], [0.052, 0.056, -10.223], [6.758, 6.696, -10.153], [3.384, 3.412, -10.173], [3.273, 6.71, -10.143], [6.764, 3.406, -10.072], [3.368, 8.488, -9.076], [0.026, 8.469, -9.052], [3.459, 1.704, -9.0], [6.74, 1.692, -8.951], [3.318, 5.063, -8.908], [0.029, 5.072, -8.877], [5.076, 8.475, -7.849], [1.698, 8.471, -7.82], [1.715, 1.691, -7.807], [5.058, 5.071, -7.748], [5.084, 1.695, -7.742], [1.685, 5.072, -7.684], [5.073, 6.792, -6.601], [1.698, -0.001, -6.604], [5.073, 10.143, -6.594], [1.701, 6.797, -6.572], [5.073, 3.383, -6.554], [1.698, 3.363, -6.556], [3.383, -0.006, -5.392], [3.385, 3.377, -5.363], [3.391, 6.787, -5.382], [0.002, -0.004, -5.399], [0.001, 3.376, -5.37], [-0.003, 6.787, -5.392], [3.386, 1.685, -4.184], [3.386, 5.084, -4.189], [3.386, 8.468, -4.184], [-0.002, 1.685, -4.187], [0.001, 5.084, -4.194], [-0.0, 8.468, -4.188], [5.077, 8.461, -2.992], [5.077, 1.692, -2.992], [5.077, 5.077, -2.992], [1.692, 8.461, -2.992], [1.692, 1.692, -2.992], [1.692, 5.077, -2.992], [5.077, 0.0, -1.795], [5.077, 3.384, -1.795], [5.077, 6.769, -1.795], [1.692, 0.0, -1.795], [1.692, 3.384, -1.795], [1.692, 6.769, -1.795], [0.0, 6.769, -0.598], [0.0, 0.0, -0.598], [0.0, 3.384, -0.598], [3.384, 6.769, -0.598], [3.384, 0.0, -0.598], [3.384, 3.384, -0.598], [0.0, 8.461, 0.598], [0.0, 1.692, 0.598], [0.0, 5.077, 0.598], [3.384, 8.461, 0.598], [3.384, 1.692, 0.598], [3.384, 5.077, 0.598], [1.692, 5.077, 1.795], [1.692, 8.461, 1.795], [1.692, 1.692, 1.795], [5.077, 5.077, 1.795], [5.077, 8.461, 1.795], [5.077, 1.692, 1.795], [1.692, 6.769, 2.992], [1.692, 0.0, 2.992], [1.692, 3.384, 2.992], [5.077, 6.769, 2.992], [5.077, 0.0, 2.992], [5.077, 3.384, 2.992], [3.384, 3.385, 4.19], [3.392, 6.774, 4.186], [3.384, -0.006, 4.187], [-0.0, 3.387, 4.188], [-0.009, 6.768, 4.183], [-0.001, -0.01, 4.185], [3.388, 5.088, 5.382], [3.385, 8.46, 5.395], [3.394, 1.684, 5.38], [-0.009, 5.088, 5.386], [-0.01, 8.45, 5.389], [0.004, 1.684, 5.37], [1.692, 5.115, 6.561], [1.693, 1.681, 6.561], [5.092, 1.678, 6.567], [1.682, 8.431, 6.576], [5.068, 5.067, 6.597], [5.074, 8.475, 6.609], [1.696, 3.419, 7.694], [1.692, 10.11, 7.743], [5.087, 3.339, 7.779], [5.049, 6.769, 7.794], [5.104, 0.036, 7.824], [1.665, 6.774, 7.842], [3.352, 3.36, 8.918], [3.364, 10.131, 8.948], [0.051, 3.397, 8.92], [0.063, 10.161, 9.03], [6.697, 6.779, 9.019], [3.375, 6.763, 9.063], [2.968, 1.665, 10.059], [0.465, 1.764, 10.122], [3.48, 4.986, 10.139], [3.547, 8.507, 10.194], [6.664, 5.042, 10.156], [6.71, 8.475, 10.246], [5.025, 4.605, 11.764], [5.108, 8.856, 11.914], [3.058, 1.549, 12.334], [5.323, 1.151, 12.334], [0.525, 2.613, 12.36], [2.762, 3.925, 12.419], [0.653, 5.219, 12.303], [2.794, 9.246, 12.532], [0.689, 7.889, 12.371], [5.385, 6.677, 12.644], [0.718, 0.164, 12.828], [2.135, 6.498, 13.647], [6.038, 3.97, 13.927], [4.083, 5.326, 14.154], [6.222, 9.125, 14.402], [4.224, 7.91, 14.342], [1.759, 1.624, 14.413], [3.873, 2.821, 14.433], [3.852, 0.278, 14.495], [1.527, 4.166, 14.413], [6.186, 1.584, 14.442], [1.71, 8.608, 14.553], [6.705, 6.438, 14.568], [2.691, 6.659, 15.99], [2.84, 1.689, 16.539], [5.073, 6.584, 16.299], [5.095, 1.696, 16.408], [0.77, 0.203, 16.248], [0.711, 5.246, 16.606], [5.184, 9.466, 16.498], [5.239, 4.143, 16.154], [0.403, 7.838, 16.599], [0.56, 2.718, 16.39], [2.89, 9.18, 16.414], [2.879, 4.146, 16.275], [3.959, 7.833, 18.13], [4.284, 2.807, 18.498], [1.771, 6.613, 18.248], [1.631, 1.29, 18.414], [6.11, 6.466, 18.442], [6.137, 1.088, 18.327], [6.108, 8.912, 18.594], [6.33, 3.997, 18.259], [3.845, 5.321, 18.091], [3.827, 0.169, 18.668], [1.689, 9.034, 18.41], [1.898, 3.586, 18.317], [3.032, 6.591, 20.252], [2.641, 1.85, 20.417], [5.266, 6.931, 20.604], [4.928, 1.441, 20.4], [0.679, 0.22, 20.332], [0.917, 5.19, 19.995], [5.315, 9.266, 20.837], [5.275, 4.673, 20.189], [0.703, 7.705, 20.321], [0.175, 2.68, 20.178], [2.854, 9.077, 20.494], [3.047, 4.139, 20.267]]}, "structure_relaxed_in_r2scan": {"lattice_angstrom": [[6.769, 0.0, 0.0], [0.0, 10.154, 0.0], [-0.817, 0.34, 37.944]], "species": ["Ni", "Ni", "Ni", "Ni", "Ni", "Ni", "Ni", "Ge", "Ge", "Ni", "Ge", "Ge", "Ge", "Ge", "Ge", "Ni", "Ni", "Ni", "Ge", "Ni", "Ni", "Ni", "Ni", "As", "As", "As", "As", "As", "As", "B", "B", "B", "B", "B", "B", "As", "As", "As", "As", "As", "As", "B", "B", "B", "B", "B", "B", "As", "As", "As", "As", "As", "As", "B", "B", "B", "B", "B", "B", "As", "As", "As", "As", "As", "As", "B", "B", "B", "B", "B", "B", "As", "As", "As", "As", "As", "As", "B", "B", "B", "B", "B", "B", "As", "As", "As", "As", "As", "As", "B", "B", "B", "B", "B", "B", "As", "As", "As", "As", "As", "As", "B", "B", "B", "B", "B", "B", "As", "As", "As", "As", "As", "As", "B", "B", "B", "B", "B", "B", "As", "As", "As", "As", "As", "As", "B", "B", "B", "B", "B", "B", "As", "As", "As", "As", "As", "As", "Ni", "Ni", "Ni", "Ge", "Ni", "Ge", "Ni", "Ge", "Ni", "Ge", "Ni", "Ge", "Ge", "Ni", "Ge", "Ni", "Ge", "Ni", "Ni", "Ni", "Ni", "Ni", "Ni", "Ni", "Ni", "Ge", "Ge", "Ni", "Ni", "Ni", "Ni", "Ni", "Ni", "Ge", "Ge", "Ni", "Ni", "Ge", "Ge", "Ni", "Ni", "Ge", "Ge", "Ni", "Ni", "Ni", "Ni", "Ni", "Ni", "Ge", "Ge", "Ni", "Ni", "Ni", "Ni", "Ni", "Ni", "Ge", "Ge"], "cartesian_positions_angstrom": [[0.631, 5.51, -15.822], [2.327, 3.451, -15.913], [2.123, 8.738, -15.642], [4.775, 4.883, -15.625], [4.76, 7.489, -15.537], [0.152, 0.886, -15.529], [4.581, 2.304, -15.366], [-0.01, 3.309, -15.628], [2.699, 6.273, -15.579], [4.527, 9.977, -15.344], [2.484, 1.057, -15.422], [6.663, 8.78, -14.792], [3.362, 3.819, -13.897], [6.174, 5.946, -13.901], [3.391, 8.56, -13.674], [1.564, 9.976, -13.575], [1.381, 7.278, -13.618], [1.261, 2.394, -13.691], [5.763, 1.298, -13.495], [3.85, 6.138, -13.517], [5.614, 3.625, -13.482], [1.434, 4.814, -12.994], [5.448, 8.026, -12.89], [5.21, 9.985, -11.512], [1.747, 0.419, -11.418], [1.624, 6.558, -11.427], [1.626, 3.199, -11.319], [4.989, 6.41, -11.223], [5.113, 3.802, -11.258], [3.464, 0.078, -10.302], [0.056, 0.048, -10.235], [6.758, 6.691, -10.158], [3.373, 3.415, -10.18], [3.281, 6.72, -10.156], [6.754, 3.4, -10.08], [3.371, 8.491, -9.071], [0.03, 8.463, -9.051], [3.451, 1.708, -9.003], [6.739, 1.687, -8.954], [3.317, 5.067, -8.917], [0.026, 5.066, -8.882], [5.078, 8.475, -7.85], [1.703, 8.473, -7.819], [1.713, 1.691, -7.809], [5.056, 5.07, -7.753], [5.08, 1.696, -7.746], [1.684, 5.072, -7.69], [5.072, 6.789, -6.605], [1.697, 0.001, -6.606], [5.072, 10.142, -6.597], [1.702, 6.795, -6.576], [5.071, 3.384, -6.558], [1.696, 3.362, -6.559], [3.384, -0.008, -5.392], [3.384, 3.376, -5.365], [3.391, 6.786, -5.384], [0.001, -0.004, -5.399], [-0.0, 3.376, -5.372], [-0.003, 6.787, -5.394], [3.386, 1.684, -4.186], [3.385, 5.081, -4.19], [3.385, 8.465, -4.185], [-0.003, 1.686, -4.189], [0.002, 5.083, -4.195], [-0.0, 8.467, -4.19], [5.077, 8.461, -2.992], [5.077, 1.692, -2.992], [5.077, 5.077, -2.992], [1.692, 8.461, -2.992], [1.692, 1.692, -2.992], [1.692, 5.077, -2.992], [5.077, 0.0, -1.795], [5.077, 3.384, -1.795], [5.077, 6.769, -1.795], [1.692, 0.0, -1.795], [1.692, 3.384, -1.795], [1.692, 6.769, -1.795], [0.0, 6.769, -0.598], [0.0, 0.0, -0.598], [0.0, 3.384, -0.598], [3.384, 6.769, -0.598], [3.384, 0.0, -0.598], [3.384, 3.384, -0.598], [0.0, 8.461, 0.598], [0.0, 1.692, 0.598], [0.0, 5.077, 0.598], [3.384, 8.461, 0.598], [3.384, 1.692, 0.598], [3.384, 5.077, 0.598], [1.692, 5.077, 1.795], [1.692, 8.461, 1.795], [1.692, 1.692, 1.795], [5.077, 5.077, 1.795], [5.077, 8.461, 1.795], [5.077, 1.692, 1.795], [1.692, 6.769, 2.992], [1.692, 0.0, 2.992], [1.692, 3.384, 2.992], [5.077, 6.769, 2.992], [5.077, 0.0, 2.992], [5.077, 3.384, 2.992], [3.383, 3.385, 4.189], [3.393, 6.774, 4.185], [3.382, -0.004, 4.186], [0.001, 3.385, 4.188], [-0.01, 6.768, 4.184], [0.0, -0.008, 4.185], [3.386, 5.087, 5.376], [3.384, 8.46, 5.39], [3.39, 1.684, 5.376], [-0.01, 5.086, 5.382], [-0.013, 8.45, 5.386], [0.005, 1.683, 5.369], [1.692, 5.112, 6.558], [1.694, 1.681, 6.558], [5.091, 1.68, 6.561], [1.68, 8.432, 6.572], [5.064, 5.064, 6.587], [5.07, 8.474, 6.603], [1.699, 3.416, 7.689], [1.689, 10.112, 7.739], [5.088, 3.344, 7.769], [5.049, 6.763, 7.774], [5.1, 0.032, 7.812], [1.665, 6.774, 7.828], [3.354, 3.356, 8.919], [3.362, 10.132, 8.949], [0.052, 3.397, 8.916], [0.057, 10.171, 9.026], [6.691, 6.775, 9.012], [3.382, 6.758, 9.041], [2.968, 1.665, 10.07], [0.455, 1.77, 10.124], [3.433, 4.99, 10.134], [3.525, 8.493, 10.186], [6.681, 5.046, 10.148], [6.682, 8.471, 10.22], [5.034, 4.618, 11.735], [5.119, 8.842, 11.888], [3.076, 1.546, 12.364], [5.329, 1.103, 12.403], [0.532, 2.591, 12.38], [2.791, 3.912, 12.489], [0.633, 5.212, 12.321], [2.828, 9.274, 12.615], [0.734, 7.883, 12.325], [5.392, 6.684, 12.656], [0.717, 0.142, 12.878], [2.112, 6.473, 13.682], [6.026, 3.954, 13.928], [4.093, 5.342, 14.154], [6.23, 9.126, 14.467], [4.23, 7.927, 14.318], [1.768, 1.636, 14.44], [3.876, 2.824, 14.47], [3.845, 0.286, 14.523], [1.521, 4.197, 14.452], [6.211, 1.596, 14.472], [1.696, 8.565, 14.567], [6.652, 6.398, 14.602], [2.716, 6.654, 16.012], [2.848, 1.643, 16.567], [5.064, 6.581, 16.327], [5.1, 1.708, 16.427], [0.766, 0.194, 16.279], [0.732, 5.246, 16.642], [5.157, 9.488, 16.514], [5.255, 4.131, 16.171], [0.397, 7.831, 16.618], [0.581, 2.71, 16.42], [2.876, 9.17, 16.425], [2.896, 4.122, 16.302], [3.954, 7.853, 18.139], [4.287, 2.827, 18.503], [1.777, 6.63, 18.263], [1.642, 1.309, 18.451], [6.131, 6.481, 18.451], [6.153, 1.116, 18.344], [6.105, 8.936, 18.591], [6.336, 4.005, 18.28], [3.83, 5.336, 18.102], [3.832, 0.199, 18.7], [1.684, 9.042, 18.441], [1.897, 3.607, 18.347], [2.999, 6.619, 20.276], [2.671, 1.856, 20.444], [5.236, 6.936, 20.572], [4.954, 1.454, 20.418], [0.692, 0.229, 20.35], [0.922, 5.192, 20.006], [5.314, 9.277, 20.834], [5.277, 4.662, 20.212], [0.684, 7.713, 20.352], [0.188, 2.695, 20.214], [2.876, 9.108, 20.509], [3.05, 4.156, 20.297]]}}], "notes_on_the_results": {"notes": ["in cells 1, 2 and 3 the two interfaces together are rich in the semiconductor's anions, as the search could choose among a face's endings and add atoms; a real contact with fewer to draw on could have another barrier", "at hole barriers under 0.23 eV the Fermi level is inside r²SCAN's own valence band, whose holes may hold the barrier up", "the search could add or remove atoms at the chemical potentials given, as if from a reservoir, and the interface energy includes what that gained; had the two crystals been their only source, with pure elements left over, the same cells would give 1.05 J/m², or less if those elements reacted in turn"]}, "run_times": ["structure search with the learned potential PET-MAD, 3 runs (161 to 196 atoms): 688 to 1,752 s each on 16 vCPUs (AMD EPYC, Intel Xeon).", "r²SCAN relaxation in our DFT code, 3 runs (161 to 196 atoms): 126 to 263 s each on 16 vCPUs (AMD EPYC).", "r²SCAN single point in our DFT code (161 atoms): 1,093 s on 16 vCPUs (AMD EPYC).", "r²SCAN single point in our DFT code, 2 runs (185 to 196 atoms): 204 to 293 s each on 60 vCPUs (Intel Xeon)."]}